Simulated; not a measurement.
{"formula": "Cu6GeMoS8", "space_group": "F-43m", "property": "Bader charges", "method": {"name": "r²SCAN, with Bader's analysis of the density", "program": "our DFT code", "known_error": "In our tests on over 100 crystals, our DFT code's and VASP's mean charges of an element differed by 0.01 e in the median, and by about 0.3 e at most, in perchlorates, where our DFT code's match a calculation with all the electrons."}, "notes": ["Sites are numbered by element in the order of the structure's list, and are given only where an element's atoms differ by 0.05 e or more.", "A Bader charge is not an oxidation state: in a salt it's usually smaller, and in an alloy it also counts how the atoms share the space.", "Our own script averages the atoms' charges, and gives any maximum of the density on a bond between two like atoms of a non-metal or metalloid to those atoms.", "The remaining notes are on the crystal's structure and ground state.", "r²SCAN puts Cu's and Ag's filled d levels too high, so such a compound's gap is typically 0.6 to 1.1 eV too narrow, and can close."], "caution": "The crystal's structure or ground state is in some doubt; see the notes after the results.", "values": {"mean_charges_e": {"Cu": 0.59, "Ge": 1.37, "Mo": 1.51, "S": -0.8}, "charges_of_unlike_sites_e": {"S1": -0.83, "S2": -0.77}, "mean_basin_volumes_Å3": {"Cu": 13.3, "Ge": 13.1, "Mo": 15.2, "S": 22.7}}, "structure": {"cell": {"a": 10.503}, "sites": [["Cu", "24f", 0.2492, 0, 0], ["Ge", "4c", 0.25, 0.25, 0.25], ["Mo", "4d", 0.75, 0.75, 0.75], ["S", "16e", 0.1264, 0.1264, 0.1264], ["S", "16e", 0.6263, 0.6263, 0.6263]], "relaxed_in": "r²SCAN", "starting_structure": "a calculated one, made by putting other elements into a structure from the Materials Project or the Crystallography Open Database and relaxing it with the learned potential PET-OMat"}, "ground_state": {"method": "r²SCAN", "program": "our DFT code", "energy_above_hull_meV_per_atom": 47, "magnetic_order": "none"}, "notes_on_the_results": {"notes": ["The remaining notes are on the crystal's structure and ground state.", "The crystal lies 47 meV per atom above another structure of this formula, one built by analogy with a form of Cu₆GeWS₈, in space group P6_3mc."]}, "run_times": {"this_property": ["Our DFT code, r²SCAN single point with Bader charges (16 atoms, 5×5×5 k-mesh): 23 s on 4 vCPUs (AMD EPYC)."]}}